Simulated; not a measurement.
{"formula": "TiP2O7", "space_group": "Pa-3", "property": "vacancy", "of": {"defect": "Ti vacancy", "charge": 0}, "method": {"name": "r²SCAN supercell, relaxed in a fixed cell", "program": "dft", "known_error": "In 25 pure metals the vacancy's energy was 0.3 eV from the measured one on average and up to 1.1 eV off, and five vacancies other than O's in compounds with a gap were 0.2 to 1.1 eV too low; no alloy or metallic compound was checked, and of magnetic compounds only two oxides, whose O vacancies were 0.3 and 0.9 eV too high."}, "notes": ["Only the neutral defect was calculated, though in a crystal with a gap a charged one may cost less.", "The remaining notes are on the crystal's structure and ground state.", "A real form can lie above another if it is made at high pressure or temperature. DFT can also misrank two forms, as r²SCAN puts rutile above anatase, and hcp Co above bcc.", "In a wide-gap oxide of Ti, V, Nb, Ta, Mo or W, the gap in r²SCAN is typically 0 to 15% below the measured edge of absorption, by our tests."], "caution": "Some of these results are doubtful; see the notes after them.", "structure": {"cell": {"a": 8.142}, "sites": [["Ti", "4a", 0, 0, 0], ["P", "8c", 0.3883, 0.3883, 0.3883], ["O", "4b", 0.5, 0.5, 0.5], ["O", "24d", 0.0583, 0.7129, 0.4147]], "relaxed_in": "r²SCAN", "starting_structure": "a calculated one from the Materials Project"}, "values": {"formation_energy_with_its_atom_put_in_its_element_eV": null, "element_as": null, "change_of_net_moment_muB": null}, "ground_state": {"method": "r²SCAN", "program": "dft", "energy_above_hull_meV_per_atom": 26, "magnetic_order": "none"}, "notes_on_the_results": {"notes": ["Those differ slightly, which adds to the error of any difference between the runs, and can by itself fail a check.", "Its energy isn't settled. Of the 49 atoms over 5.1 Å away, it moves 1 by more than the 0.5 Å that is allowed. The largest such move is O's 0.53 Å, so the supercell may be too small for it, or the crystal unstable. The crystal itself has a lower form, into which the defect lets it relax. With the atom put back, the supercell of 80 atoms relaxes to 7 meV per atom under the crystal, or 0.56 eV in all. There O has moved furthest, by 0.43 Å, and to within 0.1 Å the space group is P-1. In a supercell of 80 atoms that repeats every 11.5 Å, the calculation gave 18.09 eV for the vacancy, against ω-Ti (space group P6/mmm, lower in r²SCAN than its usual form). The vacancy is set against the supercell relaxed without it, which lies 0.56 eV under the undistorted crystal. The cell's net moment changed by 2.00 μB. A lone vacancy's energy in this crystal may be very different, so nothing here counts as a value. A learned potential (PET-OMat) finds the crystal itself ready to distort, as DFT does, so DFT started from the undistorted crystal. There was no general search for other minima, and one may be lower. Six further starting structures for DFT had a new bond or two between the vacancy's anions, or one anion moved into the empty site. One of the first kind gave the lowest form. Its lead over the other forms may include the crystal's own gain.", "The remaining notes are on the crystal's structure and ground state.", "The crystal lies 26 meV per atom above another structure of this formula, one built by analogy with a form of TiAs₂O₇, in space group P2_1/c."]}, "run_times": {"this_property": ["The learned potential PET-OMat, relaxations of a supercell with a vacancy (79 atoms, 1 defect position): 3.9 min on 16 vCPUs (AMD EPYC).", "r²SCAN relaxation in a fixed cell, 14 runs (2×2×2 k-mesh): from 26 s (79 atoms, 10 steps) to 3.8 min (79 atoms, spin-polarised, 21 steps) on 16 vCPUs (AMD EPYC), summing to 22 min.", "r²SCAN single point, 27 runs: from 17 s (80 atoms, 16 k-points) to 71 s (79 atoms, 16 k-points, spin-polarised) on 16 vCPUs (AMD EPYC), summing to 19 min.", "r²SCAN single point, 2 runs (40 atoms): 7 s (16 k-points) and 11 s (32 k-points) on 4 vCPUs.", "r²SCAN single point (79 atoms, 2×2×2 k-mesh, spin-polarised): 2.4 min on 16 vCPUs (AMD EPYC).", "Together these used 12 vCPU-hours.", "Its runs, timed or not, include those on the perfect crystal, but not any shared ones behind its element's energy."]}}